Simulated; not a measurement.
{"formula": "ZnGaAlF6", "space_group": "P312", "property": "band gap under pressure", "method": {"name": "r²SCAN, from cells of slightly less and more volume with the shape and atoms relaxed, at 0 K", "program": "dft", "known_error": "In our tests of r²SCAN on nine mostly stiff crystals without moments, the gap's dE/d ln V was on average 1.0 eV from the measured one and its dE/dP 7 meV per GPa, though a soft crystal's error per GPa can be many times that."}, "notes": ["The remaining notes are on the crystal's structure and ground state.", "The gap of a halide in r²SCAN is typically 25 to 35% too narrow, by our tests."], "structure": {"cell": {"a": 5.162, "c": 5.583}, "sites": [["Zn", "1a", 0, 0, 0], ["Ga", "1d", "1/3", "2/3", 0.5], ["Al", "1e", "2/3", "1/3", 0], ["F", "6l", 0.3644, 0.0572, 0.8156]], "relaxed_in": "r²SCAN", "starting_structure": "a calculated one from the Alexandria database"}, "values": {"gap_slope_with_pressure_meV_per_GPa": -161, "gap_slope_with_log_volume_eV": 6.29, "least_direct_gap_slope_with_log_volume_eV": 5.86, "hydrostatic_bulk_modulus_GPa": 39.2}, "ground_state": {"method": "r²SCAN", "program": "dft", "energy_above_hull_meV_per_atom": 118, "band_gap_eV": 4.73, "magnetic_order": "none"}, "notes_on_the_results": {"notes": ["With 2% less and more volume (steps of 0.02 in ln V), and the shape and atoms relaxed, the pressure changes by +0.82 and −0.74 GPa, which is a bulk modulus of 39.2 GPa. Each 1% of volume changes a by 0.12% and c by 0.76%.", "The r²SCAN gap changes by −128 meV when squeezed and by +124 meV when stretched, so dE/d ln V is 6.29 eV and dE/dP is −160.7 meV per GPa.", "The least direct gap changes by −119 meV when squeezed and by +116 meV when stretched, so its dE/d ln V is 5.86 eV and its dE/dP is −149.6 meV per GPa."]}, "run_times": {"this_property": ["r²SCAN relaxation in a fixed cell, 5 runs (9 atoms, 7×7×7 k-mesh): from 7 s (1 step) to 12 s (4 steps) on 16 vCPUs (AMD EPYC), summing to 46 s.", "r²SCAN single point with band energies, 3 runs (9 atoms, 81 k-points, bands at 41 k-points): 9 to 10 s each on 4 vCPUs (AMD EPYC), summing to 28 s.", "Together these used 14 vCPU-minutes."]}}